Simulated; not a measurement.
{"formula": "As2Te3", "space_group": "P2_1/m", "property": "band gap", "method": {"name": "HSE06, without phonons or spin–orbit coupling", "program": "dft"}, "notes": ["HSE06's band edges were sought on its k-mesh, at points where the ground state's bands lie at or near their edges, and where its own levels pointed to a narrower gap. So a place that symmetry doesn't fix is usually taken from those bands, and is only rough.", "Coordinates of k are in the reciprocal axes of the conventional cell.", "The remaining notes are on the crystal's structure and ground state.", "A real form can lie above another if it is made at high pressure or temperature. DFT can also misrank two forms, as r²SCAN puts rutile above anatase, and hcp Co above bcc."], "caution": "Some of these results are doubtful; see the notes after them.", "structure": {"cell": {"a": 7.008, "b": 16.234, "c": 10.328, "beta": 103.06}, "sites": [["As", "2e", 0.386, 0.25, 0.2093], ["As", "2e", 0.6016, 0.25, 0.8171], ["As", "4f", 0.1007, 0.1293, 0.821], ["As", "4f", 0.1053, 0.6209, 0.8076], ["As", "4f", 0.4005, 0.5091, 0.177], ["Te", "2a", 0, 0, 0], ["Te", "2e", 0.208, 0.25, 0.6577], ["Te", "2e", 0.7707, 0.25, 0.3475], ["Te", "2e", 0.9923, 0.25, 0.9927], ["Te", "4f", 0.2181, 0.0007, 0.6581], ["Te", "4f", 0.2716, 0.1243, 0.3479], ["Te", "4f", 0.2895, 0.6249, 0.342], ["Te", "4f", 0.4941, 0.1256, 0.993]], "relaxed_in": "r²SCAN+rVV10", "starting_structure": "a calculated one from the Materials Project"}, "values": {"band_gap_eV": 0.62, "gap_type": "indirect", "valence_top_at": "near k = (0.14, 0.41, −0.48)", "conduction_bottom_at": "near k = (0.1, 0.37, −0.41)", "least_direct_gap_eV": 0.66, "least_direct_gap_at": "near k = (0.1, 0.37, −0.41)", "band_gap_with_spin_orbit_eV": null}, "measured": ["Measured on As2Te3 (monoclinic, C2/m): band gap 1.0 eV (0 K).", "Measured on As2Te3 (C2/m): band gap 1.0 eV (298 K)."], "ground_state": {"method": "r²SCAN+rVV10", "program": "dft", "energy_above_hull_meV_per_atom": 16, "band_gap_eV": 0.4, "band_gap_with_spin_orbit_eV": 0.28, "magnetic_order": "none"}, "notes_on_the_results": {"notes": ["At their nearest, the two edges' k-points lie 0.05 Å⁻¹ apart.", "HSE06 with spin–orbit coupling gave no result. By the plan of the DFT code, the quick way to the hybrid's levels with spin–orbit coupling needs more memory than this cell's run had here, and no run with more gave a result. Another build or program may need far less.", "Spin–orbit coupling, which is left out, may narrow this gap, or close or invert one so narrow.", "The remaining notes are on the crystal's structure and ground state.", "The crystal lies 16 meV per atom above another structure of this formula, a measured one (COD 9017478) in space group C2/m, whose strongest bonds, judged by their lengths, form chains.", "The ground state's band edges weren't searched for again with spin–orbit coupling, so its gap with that may be too wide."], "on_the_method": {"known_error": "In our tests on 27 semiconductors to which it gave under 1 eV, HSE06 missed the measured gap by 0.2 eV on average."}}, "run_times": {"this_property": ["HSE06 single point with band energies, 2 runs (40 atoms): 1.8 min (8 k-points, bands at 3 k-points) and 3.0 min (6 k-points, bands at 10 k-points) on 32 vCPUs (Intel Xeon).", "The DFT code, check of an input that wasn't run, unfinished: 81 s on 32 vCPUs (Intel Xeon).", "r²SCAN single point (40 atoms, 12 k-points): 56 s on 4 vCPUs (Intel Xeon 6975P-C).", "r²SCAN single point (40 atoms, 40 k-points): 37 s on 16 vCPUs (AMD EPYC).", "r²SCAN single point with band energies, 3 runs (40 atoms, 24 k-points): from 5 s (bands at 75 k-points) to 5 s (bands at 94 k-points) on one H100 GPU, summing to 15 s.", "r²SCAN single point with band energies (40 atoms, 24 k-points, bands at 34 k-points): 1.8 min on 4 vCPUs (AMD EPYC 9R45).", "r²SCAN+SOC single point with band energies (40 atoms, 20 k-points, with a search for the band edges over many further k-points): 2.9 min on 16 vCPUs (AMD EPYC).", "Together these used 4.4 vCPU-hours and 15 s of an H100.", "Of these, the runs added for a study of the band edges with spin–orbit coupling (methods run: r²SCAN, r²SCAN+SOC) used 66 vCPU-minutes and 15 s of an H100.", "A calculation may also rest on runs that weren't added for it."]}}